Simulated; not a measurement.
{"formula": "NH4V(NH3)O(PO4)", "space_group": "P2_1", "property": "dielectric response", "method": {"name": "r²SCAN+U+rVV10 (U = 1 eV on V) finite displacements for the vibrations and the Born charges, by forces and Berry phases, and HSE06 perturbation theory for the electronic permittivity, at 0 K, in its magnetic order", "program": "dft", "known_error": "In our tests of this method on magnetic insulators in which HSE06 gave a value, most of them with a U, the electronic permittivity was typically 5% from the measured one (12 crystals, whose mean errors reached 10%), and the static one typically 7% (15, many measured at room temperature, whose mean errors reached 21%), but no tested crystal was molecular or hydrogen-bonded or was made of layers or chains."}, "notes": ["Perturbation theory here doesn't take r²SCAN with spin, so the electronic permittivity is HSE06's, on the same structure.", "Harmonic stretches of bonds to H lie several per cent above the real ones.", "Any group that turns in the real crystal, and would add to the static permittivity, is held here in one orientation.", "The indices and the reflectance, at normal incidence, hold well below the gap and above the vibrations, and the polarisability is by Clausius and Mossotti's relation. A single permittivity is a mean over directions, and the single index and the reflectance follow from the mean electronic permittivity. The principal indices are listed lowest first, and the birefringence is their spread.", "Tensors have x along a and y in the plane of a and b, and a Born tensor is that of the atom at its site's listed position, with a row for each direction of the field. An element's sites are numbered in the structure's order.", "The listed frequencies are harmonic, at Γ and transverse, with each degenerate set given once. Stability away from Γ wasn't calculated.", "The static permittivity is for a cell that keeps its shape, so it leaves out any part from a piezoelectric strain.", "The remaining notes are on the crystal's structure and ground state.", "r²SCAN+U+rVV10 can choose the wrong magnetic order, or give one to a crystal that really has none.", "A U can give moments to a compound with one d electron that really has none, as it does the metal SrVO₃, and VO₂, whose ions really pair."], "caution": "The crystal's structure or ground state is in some doubt; see the notes after the results.", "values": {"static_permittivity": 5.73, "electronic_permittivity": 2.74, "ionic_permittivity": 2.99, "refractive_index": 1.66, "principal_refractive_indices": [1.62, 1.67, 1.676], "birefringence": 0.056, "reflectance_below_the_gap": 0.061, "electronic_polarisability_Å3_per_formula_unit": 11.9, "static_permittivity_tensor": [[5.35, 0, -0.24], [0, 6.42, 0], [-0.24, 0, 5.43]], "electronic_permittivity_tensor": [[2.78, 0, -0.03], [0, 2.81, 0], [-0.03, 0, 2.63]], "born_charges_e": [{"site": "V", "mean": 3.12, "tensor": [[3.2, 0.12, -0.18], [-0.03, 3.4, 0.02], [-0.25, 0.01, 2.77]]}, {"site": "P", "mean": 3.59, "tensor": [[3.57, 0.27, 0.06], [-0.37, 4.0, 0.16], [0.59, -0.14, 3.21]]}, {"site": "O1", "mean": -1.75, "tensor": [[-1.75, -0.57, 0.23], [-0.83, -1.97, -0.17], [0.23, -0.21, -1.54]]}, {"site": "O2", "mean": -1.76, "tensor": [[-1.57, -0.9, -0.19], [-0.88, -2.73, -0.18], [-0.31, -0.14, -0.98]]}, {"site": "O3", "mean": -1.76, "tensor": [[-1.11, 0.13, 0.29], [0.19, -1.54, -0.01], [0.08, 0.02, -2.62]]}, {"site": "O4", "mean": -1.27, "tensor": [[-1.69, -0.54, 0.57], [-0.48, -1.02, 0.24], [0.61, 0.31, -1.1]]}, {"site": "O5", "mean": -1.88, "tensor": [[-2.39, -0.21, -0.5], [-0.06, -1.59, -0.11], [-0.68, -0.15, -1.68]]}, {"site": "N1", "mean": -0.84, "tensor": [[-0.74, 0.02, 0], [0.09, -0.82, -0.15], [0.12, -0.15, -0.95]]}, {"site": "N2", "mean": -0.79, "tensor": [[-0.94, 0.27, 0], [0.21, -0.92, 0.19], [0.01, 0.13, -0.5]]}, {"site": "H1", "mean": 0.59, "tensor": [[0.65, -0.16, -0.4], [-0.21, 0.31, 0.13], [-0.54, 0.17, 0.81]]}, {"site": "H2", "mean": 0.35, "tensor": [[0.33, 0.12, -0.05], [0.21, 0.51, -0.06], [-0.08, -0.07, 0.21]]}, {"site": "H3", "mean": 0.54, "tensor": [[0.39, -0.11, 0.06], [-0.03, 0.68, -0.28], [0.02, -0.34, 0.55]]}, {"site": "H4", "mean": 0.61, "tensor": [[0.28, 0.15, 0.08], [0, 0.89, 0.44], [0.05, 0.54, 0.66]]}, {"site": "H5", "mean": 0.41, "tensor": [[0.62, -0.03, -0.26], [-0.06, 0.25, 0.1], [-0.16, 0, 0.35]]}, {"site": "H6", "mean": 0.29, "tensor": [[0.37, -0.01, 0.02], [-0.03, 0.28, -0.02], [-0.04, 0.07, 0.21]]}, {"site": "H7", "mean": 0.56, "tensor": [[0.78, 0.04, 0.28], [0.02, 0.28, 0.01], [0.33, -0.02, 0.6]]}], "infrared_active_frequencies_cm-1": [75, 89, 106, 119, 133, 154, 158, 165, 186, 189, 198, 198, 209, 219, 231, 236, 245, 248, 253, 264, 267, 278, 282, 287, 290, 302, 317, 333, 350, 367, 377, 383, 387, 410, 422, 428, 429, 445, 449, 478, 482, 499, 524, 542, 565, 577, 605, 650, 663, 682, 699, 767, 790, 940, 960, 967, 970, 1007, 1015, 1031, 1049, 1088, 1115, 1288, 1332, 1439, 1467, 1474, 1498, 1508, 1527, 1627, 1630, 1662, 1665, 1704, 1722, 1768, 1788, 3112, 3112, 3181, 3181, 3292, 3319, 3325, 3333, 3346, 3379, 3444, 3450, 3499, 3501], "permittivity_that_each_adds": [0.02, 0.02, 0.08, 0.03, 0.03, 0.09, 0.12, 0.03, 0.04, 0.01, 0.09, 0.0, 0.06, 0.0, 0.04, 0.07, 0.06, 0.17, 0.22, 0.0, 0.19, 0.18, 0.06, 0.01, 0.06, 0.02, 0.12, 0.03, 0.05, 0.0, 0.08, 0.0, 0.0, 0.01, 0.0, 0.02, 0.01, 0.0, 0.06, 0.09, 0.01, 0.02, 0.02, 0.03, 0.01, 0.07, 0.0, 0.03, 0.04, 0.03, 0.01, 0.01, 0.0, 0.0, 0.04, 0.01, 0.11, 0.05, 0.01, 0.11, 0.01, 0.09, 0.01, 0.01, 0.01, 0.0, 0.01, 0.01, 0.0, 0.0, 0.01, 0.0, 0.0, 0.0, 0.0, 0.0, 0.0, 0.0, 0.0, 0.01, 0.0, 0.02, 0.0, 0.0, 0.0, 0.0, 0.0, 0.0, 0.01, 0.0, 0.0, 0.0, 0.0], "other_optical_frequencies_cm-1": [], "highest_polar_longitudinal_frequency_cm-1": 3502}, "structure": {"cell": {"a": 6.727, "b": 4.869, "c": 8.317, "beta": 90.19}, "sites": [["V", "2a", 0.1472, 0, 0.3364], ["P", "2a", 0.1293, 0.0453, 0.7242], ["O", "2a", 0.0323, 0.7182, 0.1894], ["O", "2a", 0.0782, 0.7394, 0.7258], ["O", "2a", 0.1214, 0.1679, 0.5499], ["O", "2a", 0.3282, 0.1426, 0.245], ["O", "2a", 0.3334, 0.0849, 0.7991], ["N", "2a", 0.3333, 0.5652, 0.9837], ["N", "2a", 0.3351, 0.6898, 0.4396], ["H", "2a", 0.2052, 0.5927, 0.0502], ["H", "2a", 0.2608, 0.5191, 0.4774], ["H", "2a", 0.3479, 0.7272, 0.9057], ["H", "2a", 0.3243, 0.3865, 0.9163], ["H", "2a", 0.437, 0.6328, 0.3546], ["H", "2a", 0.4134, 0.7566, 0.5371], ["H", "2a", 0.4522, 0.5568, 0.0611]], "relaxed_in": "r²SCAN+U+rVV10 (U = 1 eV on V)", "starting_structure": "a measured one from the Crystallography Open Database"}, "ground_state": {"method": "r²SCAN+U+rVV10", "program": "dft", "energy_above_hull_meV_per_atom": 0, "magnetic_order": "ferromagnetic", "kind_of_order_is_decided_in_this_method": false}, "notes_on_the_results": {"notes": ["Of the 2.99 that the ions add to the mean permittivity, 0.22 comes from the vibration at 253 cm⁻¹ (kinetic energy 48% N, 34% O and 15% H). The lowest vibration that adds 0.1 or more is at 158 cm⁻¹ (45% N, 31% O and 13% H), and adds 0.12. The polar vibrations' mean frequency, weighted by what each adds and taken over inverse squares, is 253 cm⁻¹. That leaves out those under 106 cm⁻¹, which together add only 0.04.", "The lowest optical vibration's kinetic energy is 61% O, 17% V and 14% P, and the highest one's 92% H.", "For comparison, the crystal was relaxed again and calculated wholly in PBEsol, with a U of 2.4 eV on V, without dispersion forces. Its volume there is 1.7% larger. Its gap on the k-mesh is then 2.52 eV. That gives a mean electronic permittivity of 2.97 and a static one of 6.30, with the lowest vibration at 60 cm⁻¹. That relaxation, and any run in PBEsol with phonons or Berry phases, count in this record's times, but not in its values.", "The remaining notes are on the crystal's structure and ground state.", "The magnetic order is undecided, since the lowest states are too close to rank with confidence."]}, "run_times": {"this_property": ["r²SCAN+U+rVV10 finite-difference Γ-point phonons with their ground state (32 atoms, 60 k-points, spin-polarised): 11 min on 16 vCPUs (AMD EPYC).", "r²SCAN+U+rVV10 single point with Berry-phase polarisation, 97 runs (32 atoms, 120 k-points, spin-polarised): 18 to 71 s each on 16 vCPUs, summing to 59 min.", "HSE06 single point (32 atoms, 18 k-points, spin-polarised): 2.0 min on 16 vCPUs (AMD EPYC).", "HSE06 DFPT permittivity and Born charges with their ground state (32 atoms, 18 k-points, further k-points of its own for the field's response, spin-polarised): 5.9 min on 32 vCPUs (Intel Xeon).", "PBEsol+U single point, 2 runs (32 atoms, 36 k-points, spin-polarised): 25 s each on 4 vCPUs (AMD EPYC).", "PBEsol+U search for the lowest filling of the orbitals (32 atoms, 12 k-points, spin-polarised, light settings): 14 s on 4 vCPUs (AMD EPYC).", "PBEsol+U relaxation, 2 runs (32 atoms, spin-polarised): 25 s (36 k-points, 9 steps) and 33 s (144 k-points, 2 steps) on 16 vCPUs (AMD EPYC).", "PBEsol+U single point with band energies, 3 runs (32 atoms, 144 k-points, spin-polarised): from 24 s (bands at 8 k-points) to 45 s (bands at 87 k-points) on 16 vCPUs (AMD EPYC), summing to 97 s.", "PBEsol+U DFPT Γ-point phonons, permittivity and Born charges with their ground state (32 atoms, 60 k-points, further k-points of its own for the field's response, spin-polarised): 4.0 min on 16 vCPUs (Intel Xeon).", "Together these used 24 vCPU-hours."]}}